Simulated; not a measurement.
{"formula": "K3O(NO2)", "space_group": "I4cm", "property": "large polarons", "method": {"name": "r²SCAN, by Fröhlich's model and Feynman's solution of it, from the band masses, the Born charges and the vibrations at Γ", "program": "dft", "known_error": "In our tests on six simple semiconductors and halides, the electrons' coupling lay within 20% of the value that follows from measurements in five (listed by Devreese, arXiv:cond-mat/0004497) and was half of it in CuCl (whose measured phonon we took from memory), and holes, edges of d or f bands and compounds of Pb, Bi or Po weren't tested."}, "notes": ["Masses are in electron masses, at the polar phonons' energy from each band edge, and α is the Fröhlich coupling. The model leaves out short-range forces, which can trap a carrier whatever its α.", "Here k is in the reciprocal vectors of the cell that is given."], "caution": "Some of these results are doubtful; see the notes after them.", "structure": {"cell": {"a": 7.157, "c": 10.37}, "sites": [["K", "4a", 0, 0, 0], ["K", "8c", 0.1868, 0.6868, 0.2603], ["N", "4b", 0.5, 0, 0.0314], ["O", "4a", 0, 0, 0.2462], ["O", "8c", 0.1054, 0.6054, 0.9657]], "relaxed_in": "r²SCAN", "starting_structure": "a measured one from the Crystallography Open Database"}, "values": {"electron_frohlich_coupling": 5.99, "electron_polaron_binding_meV": null, "electron_polaron_mass_m_e": null, "hole_frohlich_coupling": 3.38, "hole_polaron_binding_meV": 112, "hole_polaron_mass_m_e": 5.2, "mean_longitudinal_polar_phonon_meV": 31}, "ground_state": {"method": "r²SCAN", "program": "dft", "energy_above_hull_meV_per_atom": 22, "magnetic_order": "none"}, "notes_on_the_results": {"notes": ["ε∞ is 5.19 and ε₀ is 10.7, and 1/ε∞ − 1/ε₀, as a mean over directions, is 0.0995. The longitudinal polar modes that screen most lie between 15 and 39 meV.", "Electrons, at the zone-boundary point k = (0.5, 0.5, 0): the conductivity mass is 9.9, and α uses ⟨√m⟩² = 7.9. Summed over the polar modes, α is 5.99, and with a mean phonon of 31 meV the length √(ħ/2mω) is 3.9 Å. The polaron is bound by 209 meV, and its mass is 74. By direction and band, the masses run from about 4.9 to 17 or more, so one mass stands for them only roughly. The polaron's binding and mass count as no value, since so strongly coupled a carrier may well trap itself and hop, which a large polaron's model doesn't describe.", "Holes, at Γ: the conductivity mass is 1.8, and α uses ⟨√m⟩² = 2.5. Summed over the polar modes, α is 3.38, and with a mean phonon of 32 meV the length √(ħ/2mω) is 6.9 Å. The polaron is bound by 112 meV, and its mass is 5.2. With the band's anisotropy, the coupling adds to the polaron's mass, to first order, as α = 4.78 would in a round band. By direction and band, the masses run from about 0.69 to 7.0 or more, so one mass stands for them only roughly.", "Each band within 0.12 eV of an edge is calculated out to 0.4 Å⁻¹ from it, and interpolated smoothly between the calculated directions. The conductivity mass is from the carriers' mean squared speed in those bands, by Boltzmann's weights. Their kT is set to two fifths of the phonons' energy, so that a parabolic band's current would be carried at that energy.", "For the coupling and the range of masses, a band is taken as a parabola in each direction, which understates α and the polaron's mass where it flattens further out. Where it doesn't reach the phonons' energy, the parabola is fitted where it comes nearest to that, and is rough. In the coupling, a split-off band counts by its Boltzmann factor at 300 K, or is left out if it's over 0.04 eV away and flat in some direction. A polaron's mass is the conductivity mass times the factor that Feynman's whole solution gives for the ellipsoid that best fits its band.", "With so narrow a calculated gap, ε∞ and a light band's mass can be far off, and the polarons' values with them.", "The remaining notes are on the crystal's structure and ground state.", "In r²SCAN, a gap as narrow as this crystal's is often half the real one, or less."]}, "run_times": {"this_property": ["r²SCAN DFPT Γ-point phonons, permittivity and Born charges with their ground state (14 atoms, 144 k-points, further k-points of its own for the field's response): 1.8 min on 16 vCPUs (Intel Xeon).", "r²SCAN single point with band energies (14 atoms, 5×5×5 k-mesh, bands at 42 k-points): 39 s on 4 vCPUs (Intel Xeon).", "r²SCAN single point with band energies (14 atoms, 5×5×5 k-mesh, bands at 49 k-points): 15 s on 16 vCPUs (Intel Xeon).", "r²SCAN single point with band energies (14 atoms, 5×5×5 k-mesh, bands at 169 k-points): 46 s on 4 vCPUs (Intel Xeon).", "Together these used 39 vCPU-minutes."]}}